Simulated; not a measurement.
{"series": "The ions of Ir(MeCp)L (L neutral), in the gas", "what_changes": "the ligand L", "about": "These values are gathered from the members' own records, and the series may have further members that aren't given here. A pair of members is compared in the methods that have both. The methods disagree on it if two put it in opposite orders, each by more than any stated margin, and it's otherwise too close to tell if one is within that margin. Signs are counted likewise. A percentage is null where the mean size is within the margin. Agreement between methods doesn't show that they're right.", "quantities": [{"quantity": "the vertical ionisation energy, in eV", "methods_and_checks": ["Single points in PySCF, in a triple-zeta basis with diffuse functions (quadruple zeta for CCSD(T)), on ωB97X-D3(BJ) structures, with a shared spin–orbit shift and, unless the value is vertical, zero-point energy. A member may never have been made. The check that follows covers only the members that are marked as within it. On 24 measured vertical ionisation energies of transition metals' compounds (d⁰ and d¹⁰ halides and oxides, metallocenes and two carbonyls), ωB97M-V is off by a mean of 0.22 eV (2.3%), which passes the limit of 5% that was set beforehand, as do its trends."], "members": [{"member": "Ir(MeCp)(cod) (L = cod, 1,5-cyclooctadiene)", "ωB97M-V": 7.1, "PBE0-D3(BJ)": 6.96, "r²SCAN-D4": 6.88, "B2GP-PLYP-D3(BJ)": 7.06}, {"member": "Ir(MeCp)(chd) (L = chd, 1,3-cyclohexadiene)", "ωB97M-V": 7.17, "PBE0-D3(BJ)": 7.06, "r²SCAN-D4": 7.0, "B2GP-PLYP-D3(BJ)": 7.2}, {"member": "Ir(MeCp)(C4H6) (L = C4H6, butadiene)", "ωB97M-V": 7.21, "PBE0-D3(BJ)": 7.13, "r²SCAN-D4": 7.07, "B2GP-PLYP-D3(BJ)": 7.26}, {"member": "Ir(MeCp)(C2H4) (L = C2H4, ethylene)", "ωB97M-V": 7.02, "PBE0-D3(BJ)": 6.94, "r²SCAN-D4": 6.87, "B2GP-PLYP-D3(BJ)": 7.04}, {"member": "Ir(MeCp)(CO) (L = CO, carbonyl)", "note": "The singlet of Ir(MeCp)(CO) lies too close to its triplet to be sure of its spin.", "ωB97M-V": 6.96, "PBE0-D3(BJ)": 6.99, "r²SCAN-D4": 7.08, "B2GP-PLYP-D3(BJ)": 6.93}], "agreement": {"margin": 0.05, "all methods": {"on_each_member's_sign": {"agree": 5, "disagree": 0}, "on_each_pair's_order": {"agree": 4, "disagree": 3, "too_close_to_tell": 3}}, "PBE0-D3(BJ) against ωB97M-V": {"on_each_member's_sign": {"agree": 5, "disagree": 0}, "on_each_pair's_order": {"agree": 6, "disagree": 0, "too_close_to_tell": 4}, "mean_difference": -0.076, "mean_absolute_difference_as_percent_of_the_mean_size": 1.2, "mean_absolute_difference_in_changes_between_members_as_percent_of_their_mean_size": 56.9}, "r²SCAN-D4 against ωB97M-V": {"on_each_member's_sign": {"agree": 5, "disagree": 0}, "on_each_pair's_order": {"agree": 4, "disagree": 3, "too_close_to_tell": 3}, "mean_difference": -0.112, "mean_absolute_difference_as_percent_of_the_mean_size": 2.3, "mean_absolute_difference_in_changes_between_members_as_percent_of_their_mean_size": 109.2}, "B2GP-PLYP-D3(BJ) against ωB97M-V": {"on_each_member's_sign": {"agree": 5, "disagree": 0}, "on_each_pair's_order": {"agree": 8, "disagree": 0, "too_close_to_tell": 2}, "mean_difference": 0.006, "mean_absolute_difference_as_percent_of_the_mean_size": 0.5, "mean_absolute_difference_in_changes_between_members_as_percent_of_their_mean_size": 36.9}}}, {"quantity": "the adiabatic ionisation energy, in eV", "methods_and_checks": ["Single points in PySCF, in a triple-zeta basis with diffuse functions (quadruple zeta for CCSD(T)), on ωB97X-D3(BJ) structures, with a shared spin–orbit shift and, unless the value is vertical, zero-point energy. A member may never have been made. Each ion has the lowest form that any start reached. Other isomers weren't searched for, and may lie lower. The check that follows covers only the members that are marked as within it. On 23 measured adiabatic ionisation energies of transition metals' compounds (small oxides, carbonyls, Cp compounds and three monofluorides), ωB97M-V is off by a mean of 0.22 eV (2.9%), which passes the limit of 5% that was set beforehand, as do its trends."], "members": [{"member": "Ir(MeCp)(cod) (L = cod, 1,5-cyclooctadiene)", "ωB97M-V": 6.58, "PBE0-D3(BJ)": 6.53, "r²SCAN-D4": 6.49, "B2GP-PLYP-D3(BJ)": 6.66}, {"member": "Ir(MeCp)(chd) (L = chd, 1,3-cyclohexadiene)", "ωB97M-V": 6.64, "PBE0-D3(BJ)": 6.58, "r²SCAN-D4": 6.53, "B2GP-PLYP-D3(BJ)": 6.68}, {"member": "Ir(MeCp)(C4H6) (L = C4H6, butadiene)", "ωB97M-V": 6.73, "PBE0-D3(BJ)": 6.68, "r²SCAN-D4": 6.63, "B2GP-PLYP-D3(BJ)": 6.77}, {"member": "Ir(MeCp)(C2H4) (L = C2H4, ethylene)", "ωB97M-V": 6.68, "PBE0-D3(BJ)": 6.65, "r²SCAN-D4": 6.64, "B2GP-PLYP-D3(BJ)": 6.72}, {"member": "Ir(MeCp)(CO) (L = CO, carbonyl)", "note": "The singlet of Ir(MeCp)(CO) lies too close to its triplet to be sure of its spin.", "ωB97M-V": 6.69, "PBE0-D3(BJ)": 6.74, "r²SCAN-D4": 6.87, "B2GP-PLYP-D3(BJ)": 6.69}], "agreement": {"margin": 0.05, "all methods": {"on_each_member's_sign": {"agree": 5, "disagree": 0}, "on_each_pair's_order": {"agree": 3, "disagree": 1, "too_close_to_tell": 6}}, "PBE0-D3(BJ) against ωB97M-V": {"on_each_member's_sign": {"agree": 5, "disagree": 0}, "on_each_pair's_order": {"agree": 4, "disagree": 0, "too_close_to_tell": 6}, "mean_difference": -0.028, "mean_absolute_difference_as_percent_of_the_mean_size": 0.7, "mean_absolute_difference_in_changes_between_members_as_percent_of_their_mean_size": 68.6}, "r²SCAN-D4 against ωB97M-V": {"on_each_member's_sign": {"agree": 5, "disagree": 0}, "on_each_pair's_order": {"agree": 4, "disagree": 0, "too_close_to_tell": 6}, "mean_difference": -0.032, "mean_absolute_difference_as_percent_of_the_mean_size": 1.6, "mean_absolute_difference_in_changes_between_members_as_percent_of_their_mean_size": 182.9}, "B2GP-PLYP-D3(BJ) against ωB97M-V": {"on_each_member's_sign": {"agree": 5, "disagree": 0}, "on_each_pair's_order": {"agree": 3, "disagree": 0, "too_close_to_tell": 7}, "mean_difference": 0.04, "mean_absolute_difference_as_percent_of_the_mean_size": 0.6, "mean_absolute_difference_in_changes_between_members_as_percent_of_their_mean_size": 45.7}}}, {"quantity": "the adiabatic electron affinity, in eV", "methods_and_checks": ["Single points in PySCF, in a triple-zeta basis with diffuse functions (quadruple zeta for CCSD(T)), on ωB97X-D3(BJ) structures, with a shared spin–orbit shift and, unless the value is vertical, zero-point energy. A member may never have been made. Each ion has the lowest form that any start reached. Other isomers weren't searched for, and may lie lower. The check that follows covers only the members that are marked as within it. On 36 measured adiabatic electron affinities of transition metals' compounds (mostly oxides and carbonyls, with only two halides), ωB97M-V is off by a mean of 0.20 eV (9.8%), which passes the limit of 12% that was set beforehand, as do its trends."], "members": [{"member": "Ir(MeCp)(cod) (L = cod, 1,5-cyclooctadiene)", "note": "In ωB97M-V the anion lies above the neutral and a free electron, so it's at best metastable.", "ωB97M-V": -0.79, "PBE0-D3(BJ)": -0.72, "r²SCAN-D4": -0.53, "B2GP-PLYP-D3(BJ)": -0.72}, {"member": "Ir(MeCp)(chd) (L = chd, 1,3-cyclohexadiene)", "note": "Ir(MeCp)(chd)⁻ has 1 stretched or broken Ir–C bond (3.59 Å). So this value isn't comparable with an intact ion's. In ωB97M-V the anion lies above the neutral and a free electron, so it's at best metastable.", "ωB97M-V": -0.82, "PBE0-D3(BJ)": -0.86, "r²SCAN-D4": -0.7, "B2GP-PLYP-D3(BJ)": -0.94}, {"member": "Ir(MeCp)(C4H6) (L = C4H6, butadiene)", "note": "Ir(MeCp)(C4H6)⁻ has 1 stretched or broken Ir–C bond (4.13 Å). So this value isn't comparable with an intact ion's. In ωB97M-V the anion lies above the neutral and a free electron, so it's at best metastable.", "ωB97M-V": -0.73, "PBE0-D3(BJ)": -0.76, "r²SCAN-D4": -0.61, "B2GP-PLYP-D3(BJ)": -0.83}, {"member": "Ir(MeCp)(C2H4) (L = C2H4, ethylene)", "ωB97M-V": 0.82, "PBE0-D3(BJ)": 0.77, "r²SCAN-D4": 0.84, "B2GP-PLYP-D3(BJ)": 0.77}, {"member": "Ir(MeCp)(CO) (L = CO, carbonyl)", "note": "The singlet of Ir(MeCp)(CO) lies too close to its triplet to be sure of its spin.", "ωB97M-V": 1.48, "PBE0-D3(BJ)": 1.51, "r²SCAN-D4": 1.55, "B2GP-PLYP-D3(BJ)": 1.76}], "agreement": {"margin": 0.05, "all methods": {"on_each_member's_sign": {"agree": 5, "disagree": 0}, "on_each_pair's_order": {"agree": 8, "disagree": 1, "too_close_to_tell": 1}}, "PBE0-D3(BJ) against ωB97M-V": {"on_each_member's_sign": {"agree": 5, "disagree": 0}, "on_each_pair's_order": {"agree": 8, "disagree": 0, "too_close_to_tell": 2}, "mean_difference": -0.004, "mean_absolute_difference_as_percent_of_the_mean_size": 4.7, "mean_absolute_difference_in_changes_between_members_as_percent_of_their_mean_size": 5.0}, "r²SCAN-D4 against ωB97M-V": {"on_each_member's_sign": {"agree": 5, "disagree": 0}, "on_each_pair's_order": {"agree": 8, "disagree": 1, "too_close_to_tell": 1}, "mean_difference": 0.118, "mean_absolute_difference_as_percent_of_the_mean_size": 12.7, "mean_absolute_difference_in_changes_between_members_as_percent_of_their_mean_size": 8.5}, "B2GP-PLYP-D3(BJ) against ωB97M-V": {"on_each_member's_sign": {"agree": 5, "disagree": 0}, "on_each_pair's_order": {"agree": 8, "disagree": 1, "too_close_to_tell": 1}, "mean_difference": 0.016, "mean_absolute_difference_as_percent_of_the_mean_size": 13.4, "mean_absolute_difference_in_changes_between_members_as_percent_of_their_mean_size": 15.6}}}, {"quantity": "the peak of the total cross section for ionisation by electrons, in Å²", "methods_and_checks": ["The binary-encounter-Bethe (BEB) model, on PySCF's Hartree–Fock orbitals with its threshold moved to DFT's ionisation energy, or on G₀W₀'s levels from ωB97X-D3(BJ). Both have core potentials beyond Ne. On 1 measured peak cross section of a transition metal's compound, BEB on Hartree–Fock's levels is off by 0.30 Å² (2.0%), but that is too few to judge."], "members": [{"member": "Ir(MeCp)(cod) (L = cod, 1,5-cyclooctadiene)", "BEB on Hartree–Fock's levels": 38.9, "BEB on G₀W₀'s levels": 46.3}, {"member": "Ir(MeCp)(chd) (L = chd, 1,3-cyclohexadiene)", "BEB on Hartree–Fock's levels": 33.6, "BEB on G₀W₀'s levels": 39.8}, {"member": "Ir(MeCp)(C4H6) (L = C4H6, butadiene)", "BEB on Hartree–Fock's levels": 29.1, "BEB on G₀W₀'s levels": 34.4}, {"member": "Ir(MeCp)(C2H4) (L = C2H4, ethylene)", "BEB on Hartree–Fock's levels": 25.1, "BEB on G₀W₀'s levels": 29.7}, {"member": "Ir(MeCp)(CO) (L = CO, carbonyl)", "note": "The singlet of Ir(MeCp)(CO) lies too close to its triplet to be sure of its spin.", "BEB on Hartree–Fock's levels": 21.3, "BEB on G₀W₀'s levels": 25.4}], "agreement": {"BEB on G₀W₀'s levels against BEB on Hartree–Fock's levels": {"on_each_member's_sign": {"agree": 5, "disagree": 0}, "on_each_pair's_order": {"agree": 10, "disagree": 0}, "mean_difference": 5.52, "mean_absolute_difference_as_percent_of_the_mean_size": 18.6, "mean_absolute_difference_in_changes_between_members_as_percent_of_their_mean_size": 18.8}}}, {"quantity": "the mean static electronic polarisability, in Å³", "methods_and_checks": ["ωB97M-V without its VV10 term, in PySCF, with all electrons in x2c-TZVPPall and diffuse functions. The polarisability is the electronic part alone, from the dipole in small static fields. The check that follows covers only the members that are marked as within it. On 16 measured polarisabilities (of hydrides, halides, three metallocenes and OsO4), ωB97M-V is off by a mean of 0.31 Å³ (3.6%), which passes the limit of 6% that was set beforehand, as do its trends."], "members": [{"member": "Ir(MeCp)(cod) (L = cod, 1,5-cyclooctadiene)", "ωB97M-V": 27.6}, {"member": "Ir(MeCp)(chd) (L = chd, 1,3-cyclohexadiene)", "ωB97M-V": 24.3}, {"member": "Ir(MeCp)(C4H6) (L = C4H6, butadiene)", "ωB97M-V": 21.3}, {"member": "Ir(MeCp)(C2H4) (L = C2H4, ethylene)", "ωB97M-V": 18.7}, {"member": "Ir(MeCp)(CO) (L = CO, carbonyl)", "note": "The singlet of Ir(MeCp)(CO) lies too close to its triplet to be sure of its spin.", "ωB97M-V": 18.0}]}]}